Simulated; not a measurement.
{"formula": "Ca2Rh3IrSn4", "space_group": "P-4m2", "property": "Mössbauer parameters", "of": {"nucleus": "193Ir"}, "method": {"name": "r²SCAN", "program": "dft", "known_error": "These runs use's own PAW data, which differ from the ground state's."}, "notes": ["Spin–orbit coupling is left out, which can move the gradients at and beside Ir and Sn. In our tests it moved some heavy elements' by next to nothing, and Bi's in Bi₂Se₃ by over half."], "structure": {"cell": {"a": 4.434, "c": 10.834}, "sites": [["Ca", "2g", 0, 0.5, 0.24], ["Rh", "1a", 0, 0, 0], ["Rh", "2g", 0, 0.5, 0.632], ["Ir", "1b", 0.5, 0.5, 0], ["Sn", "1c", 0.5, 0.5, 0.5], ["Sn", "1d", 0, 0, 0.5], ["Sn", "2g", 0, 0.5, 0.871]], "relaxed_in": "r²SCAN", "starting_structure": "a calculated one from the Alexandria database"}, "values": {"sites": {"Ir": {"isomer_shift_mm_per_s": -0.61, "quadrupole_splitting_mm_per_s": 1.35, "Vzz_1e21_V_per_m2": 8.78, "asymmetry": 0, "Vzz_axis": "along c"}}}, "ground_state": {"method": "r²SCAN", "program": "dft", "energy_above_hull_meV_per_atom": 21, "magnetic_order": "none"}, "notes_on_the_results": {"notes": ["The parameters are for atoms at rest. Velocities are for the γ ray of 73 keV. The splitting has the sign of eQVzz, for the ground level's tabulated quadrupole moment Q of +751 mb (Stone, IAEA, INDC(NDS)-0833, 2021).", "By Löwdin's projections in the DFT code, Ir's d orbitals hold 8.23 electrons, and dxy + dx²−y² − (dxz + dyz)/2 − dz² is −0.17, with z along the axis of Vzz. These counts move charge from anions to cations, so they compare only between sites with like neighbours, and to about 0.03 electron. A positive imbalance makes Vzz more positive, but uneven p orbitals, which aren't counted, often outweigh it.", "The isomer shift is against Ir metal, from the density at the nucleus by a straight line that is fitted to the measured shifts of 7 sites. So few sites make the known error itself unsure, and five of them are complex ions, which we calculated in salts of our own choice."]}, "run_times": {"this_property": ["r²SCAN single point with electric field gradients (10 atoms, 1,960 k-points): 3.2 min on 4 vCPUs (Intel Xeon).", "r²SCAN single point with electric field gradients on a coarser k-mesh as a check (10 atoms, 800 k-points): 66 s on 4 vCPUs (Intel Xeon).", "r²SCAN single point (10 atoms, 384 k-points): 41 s on 4 vCPUs (AMD EPYC).", "Together these used 20 vCPU-minutes."]}}